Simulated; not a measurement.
{"formula": "CuGaSnS4", "space_group": "I-4", "property": "surface energy and band edges", "of": {"face": "(1 0 1)", "terminations": ["S, with Ga at 0.69 Å beneath it as cut", "Cu, with S at 0.53 Å and S at 1.79 Å beneath it as cut"]}, "method": {"name": "r²SCAN on a slab", "program": "dft"}, "notes": ["The cut breaks 6.3 Cu–S (2.31 Å) and 3.1 Ga–S (2.29 Å) bonds per nm², for the two new faces together.", "The slab's two sides differ, so its energy and stress are their means, and any pair of numbers is in the order of the terminations.", "The slab is bare and stoichiometric. A learned potential (PET-OMat) chose its cut.", "The values leave out spin–orbit coupling.", "The remaining notes are on the crystal's structure and ground state.", "r²SCAN puts Cu's and Ag's filled d levels too high, so such a compound's gap is typically 0.6 to 1.1 eV too narrow, and can close."], "caution": "Some of these results are doubtful; see the notes after them.", "structure": {"cell": {"a": 5.425, "c": 10.465}, "sites": [["Cu", "2a", 0, 0, 0], ["Ga", "2c", 0, 0.5, 0.25], ["Sn", "2b", 0, 0, 0.5], ["S", "8g", 0.2387, 0.2416, 0.8676]], "relaxed_in": "r²SCAN", "starting_structure": "a calculated one, made by putting other elements into a structure from the Materials Project or the Crystallography Open Database and relaxing it with the learned potential PET-OMat", "slab": {"atoms": 35, "thickness_A": 24.1, "surface_cell": {"a": 5.43, "b": 6.49, "gamma": 114.7}}}, "values": {"mean_surface_energy_J_per_m2": null, "ionisation_energy_eV": null, "electron_affinity_eV": null}, "ground_state": {"method": "r²SCAN", "program": "dft", "energy_above_hull_meV_per_atom": 32, "magnetic_order": "none"}, "notes_on_the_results": {"notes": ["As cut, the slab has an electric field inside, from a polar cut or from charge that passes between its sides, and it wasn't relaxed. Another termination of this face needn't have one. Such a field tilts a slab's levels, and makes its energy depend on its thickness. So its figures are unreliable, and none is given as a value."], "on_the_method": {"known_error": "None applies, since it gives no value."}}, "run_times": {"this_property": ["The learned potential PET-OMat, first guess at the structure, which DFT may not use (7 atoms): 9 s on 4 vCPUs (Intel Xeon).", "The learned potential PET-OMat, screening and relaxations of candidate slabs, 5 runs (at most 128 atoms): from 62 s (1 face) to 7.0 min (13 faces) on 16 vCPUs (AMD EPYC), summing to 14 min.", "r²SCAN single point, 21 runs: from 17 s (35 atoms, 16 k-points, cell with vacuum) to 4.7 min (84 atoms, 48 k-points, cell with vacuum) on 16 vCPUs, summing to 24 min.", "r²SCAN single point, 7 runs: from 8 s (7 atoms, 80 k-points) to 2.5 min (56 atoms, 9 k-points, cell with vacuum) on 4 vCPUs, summing to 4.5 min.", "r²SCAN relaxation in a fixed cell, 6 runs (cell with vacuum): from 29 s (42 atoms, 9 k-points, 6 steps) to 3.1 min (84 atoms, 20 k-points, 7 steps) on 16 vCPUs, summing to 9.5 min.", "r²SCAN relaxation in a fixed cell (56 atoms, 4 k-points, cell with vacuum, 8 steps): 3.9 min on 4 vCPUs (Intel Xeon 6975P-C).", "r²SCAN single point with band energies, 3 runs (cell with vacuum): from 72 s (56 atoms, 16 k-points, bands at 20 k-points) to 3.9 min (84 atoms, 48 k-points, bands at 14 k-points) on 16 vCPUs (AMD EPYC), summing to 6.8 min.", "r²SCAN single point with band energies, 2 runs (7 atoms, bands at 1 k-point): 5 s (4×4×4 k-mesh) and 6 s (5×5×5 k-mesh) on 4 vCPUs (AMD EPYC).", "HSE06 single point with band energies (7 atoms, 5×5×5 k-mesh, bands at 2 k-points): 15 s on 16 vCPUs (AMD EPYC).", "HSE06 single point, 3 runs (cell with vacuum): from 1.9 min (42 atoms, 9 k-points) to 5.9 min (56 atoms, 6 k-points) on 16 vCPUs, summing to 10 min.", "Together these used 18 vCPU-hours.", "These runs were for 6 cuts of its faces together."]}}